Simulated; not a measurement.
{"formula": "K4Np3S8", "space_group": "R-3m", "property": "Mössbauer parameters", "of": {"nucleus": "237Np"}, "method": {"name": "r²SCAN+rVV10", "program": "dft", "known_error": "In our tests its isomer shifts missed 6 measured ones by 6 mm/s on average, of a range of 92."}, "notes": ["The parameters are for atoms at rest. They are calculated with harder PAW data than usual. Velocities are for the γ ray of 59.54 keV. The coupling is eQVzz, for the ground level's tabulated quadrupole moment Q of +3886 mb (Stone, IAEA, INDC(NDS)-0833, 2021).", "The isomer shift is against NpAl₂, from the density at the nucleus by a straight line that is fitted to the measured shifts of 6 sites. So few sites, of which only one is in a metal, make the known error itself unsure. The one of Np(VI) was missed by 16 mm/s when it was left out of the fit. We haven't compared this nucleus's calculated couplings with measured ones.", "Spin–orbit coupling is left out, which can move the gradients at and beside Np. In our tests it moved some heavy elements' by next to nothing, and Bi's in Bi₂Se₃ by over half.", "The gradients are those of the magnetic state, whose order, uneven filling of the orbitals or slight distortion can give a site a gradient or an asymmetry that the structure's symmetry forbids.", "The remaining notes are on the crystal's structure and ground state.", "A partly filled 5f shell has several states in r²SCAN, and a calculation can end in one that is up to 0.1 eV per atom above the lowest, with another gap and another ranking of the magnetic orders.", "The ground state's moments on neptunium are the spins alone, without the orbital moments that spin–orbit coupling brings. The real moments on neptunium, and their order, may be quite different, or they may vanish.", "r²SCAN puts the filled 5f levels of neptunium too high and the empty ones too low, so the real gap may be much wider than r²SCAN's.", "r²SCAN+rVV10 can choose the wrong magnetic order, or give one to a crystal that really has none."], "values": {"sites": {"Np": {"isomer_shift_mm_per_s": -2, "quadrupole_coupling_mm_per_s": null}}}, "structure": {"cell": {"a": 8.235, "c": 23.112}, "sites": [["K", "3a", 0, 0, 0], ["K", "3b", 0, 0, 0.5], ["K", "6c", 0, 0, 0.3574], ["Np", "9d", 0.5, 0, 0.5], ["S", "6c", 0, 0, 0.2271], ["S", "18h", 0.1497, 0.8503, 0.1031]], "relaxed_in": "r²SCAN+rVV10", "starting_structure": "a calculated one from the Alexandria database"}, "ground_state": {"method": "r²SCAN+rVV10", "program": "dft", "energy_above_hull_meV_per_atom": 85, "magnetic_order": "antiferromagnetic"}, "notes_on_the_results": {"notes": ["At Np the calculation gives a quadrupole coupling eQVzz of −38.14 mm/s, from Vzz = −19.5 at 50° to its shortest bond (to S) and η = 0.83, with Vzz in 10²¹ V/m².", "No quadrupole coupling is given as a value, since the f shell may be partly filled, and this calculation can't be relied on for which of its orbitals are filled.", "No hyperfine field is given, since at Np it usually comes mostly from the 5f electrons' orbital moment, which needs spin–orbit coupling."]}, "run_times": {"this_property": ["r²SCAN+rVV10 single point with electric field gradients, with its SCF unconverged (30 atoms, 54 k-points, spin-polarised, 800 eV cutoff): 64 min on 16 vCPUs (Intel Xeon).", "r²SCAN+rVV10 single point with electric field gradients (30 atoms, 54 k-points, spin-polarised, 800 eV cutoff): 41 min on 32 vCPUs (Intel Xeon).", "Together these used 39 vCPU-hours."]}}